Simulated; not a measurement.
{"formula": "LiHfRhSn", "space_group": "F-43m", "property": "spin–orbit splittings at the band edges", "method": {"name": "r²SCAN with spin–orbit coupling", "program": "dft", "known_error": "In our tests on 11 semiconductors with no atom heavier than tellurium, r²SCAN's split-off energies were typically 5% under the measured ones (in Carrier and Wei, arXiv:cond-mat/0403409), while its gaps are usually too narrow, and its spin splittings have had only one test against measurement (Sakano et al., arXiv:1205.3005)."}, "notes": ["The bands, and so the gap, were made self-consistent with spin–orbit coupling, with no atom moved.", "Coordinates of k are in the reciprocal axes of the conventional cell.", "The remaining notes are on the crystal's structure and ground state.", "In an intermetallic compound, boride, carbide or silicide of a transition metal, the gap in r²SCAN can be too wide as well as too narrow."], "structure": {"cell": {"a": 6.407}, "sites": [["Li", "4a", 0, 0, 0], ["Hf", "4c", 0.25, 0.25, 0.25], ["Rh", "4b", 0.5, 0.5, 0.5], ["Sn", "4d", 0.75, 0.75, 0.75]], "relaxed_in": "r²SCAN", "starting_structure": "a calculated one from the Alexandria database"}, "values": {"r²SCAN_gap_without_the_coupling_eV": 1.47, "r²SCAN_gap_with_the_coupling_eV": 1.43, "valence_top_at": "near k = (0.29, 0.29, 0)", "conduction_bottom_at": "near k = (1, 0.03, 0)", "valence_spin_splitting_meV": 84, "conduction_spin_splitting_meV": 6, "conduction_spin_splitting_coefficient_α_eV_Å": 0.11}, "ground_state": {"method": "r²SCAN", "program": "dft", "energy_above_hull_meV_per_atom": 0, "magnetic_order": "none"}, "notes_on_the_results": {"notes": ["Without the coupling, neither edge is a threefold level that lies clear of the other bands, so no split-off energy is given.", "Spins at the valence edge: the band's two branches lie 84 meV apart. The edge is a valley away from the k-points at which time reversal makes them meet, so it has no linear coefficient. Of such points the band comes nearest to the edge at L, 140 meV lower, near which its branches part by 2αk, with α of 0.27 eV Å along [1 1 1] and next to nothing across it.", "Spins at the conduction edge: the band's two branches lie 6.0 meV apart. The edge lies 0.027 Å⁻¹ from X, where time reversal makes them meet, and 1.1 meV lower than the band there. Near X they part by 2αk, with a linear coefficient α of 0.11 eV Å across [1 0 0] and next to nothing along it. The spins turn the opposite way to k as k goes round the point, in Dresselhaus's pattern. Their component along any one axis makes up at most 50% of their squared length, with each direction of k weighted by its splitting squared. The points that are equivalent to it, or nearly, have other axes, and over them all the share is 33%. Rashba's pattern makes up 0% of the spins' squared length, with the same weights."]}, "run_times": {"this_property": ["r²SCAN+SOC single point with band energies (4 atoms, 5×5×5 k-mesh, with a search for the band edges over many further k-points): 23 s on 4 vCPUs (Intel Xeon)."]}}